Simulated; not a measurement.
{"formula": "C12H11ClO", "space_group": "Cc", "property": "orbital make-up of the electronic states", "method": {"name": "r²SCAN+rVV10, with Löwdin's projections of the states", "program": "our DFT code", "known_error": "In our tests on 61 crystals, our DFT code and VASP agreed within 0.05 eV on a centre and 1 point on a share nine times in ten, but another choice of orbitals often changes a share by 10 to 60% of itself, and typically moves a centre by 0.1 eV, or by 0.3 for an early metal's d and 0.7 for a metal's p."}, "notes": ["Our DFT code projects the states on free atoms' orbitals, made orthogonal by Löwdin's method, and our own script averages over energy, so counts and shares are approximate.", "A shell's centre is the mean energy of the middle 80% of its filled states, over all its element's atoms, and its marks are the means around their 10% and 90% points. Its count includes its share of the bonds, so a formally empty shell has one too.", "What a shell has below the lowest energy that is counted, as in the 2s bands of N, O and F, is left out, so its count can be short.", "Energies are from the valence-band top, and states are counted down to −12 eV. A shell may have gaps between its marks, so its centre is a mean and needn't be a level. Weight in a distant band can pull a mark far out, and the centre too.", "The shares of the highest filled and the lowest empty state are means over any states that are degenerate with them. Those within 0.3 eV can differ, since a flatter band nearby can outweigh that state.", "The rest of the states lies in shells that aren't named, such as most elements' outer s, or in no orbital, as between the atoms.", "The remaining notes are on the crystal's structure and ground state.", "In a crystal of molecules, the gap in r²SCAN+rVV10 was typically 35 to 45% narrower than by G₀W₀ in our tests."], "values": {"filled_shells": {"C 2p": {"electrons_per_atom": 2.7, "centre_eV": -4.88, "lower_mark_eV": -8.6, "upper_mark_eV": -1.4}, "H 1s": {"electrons_per_atom": 0.7, "centre_eV": -5.23, "lower_mark_eV": -8.9, "upper_mark_eV": -2.5}, "O 2p": {"electrons_per_atom": 4.6, "centre_eV": -3.33, "lower_mark_eV": -6.7, "upper_mark_eV": -0.5}, "Cl 3p": {"electrons_per_atom": 5.1, "centre_eV": -3.49, "lower_mark_eV": -6.7, "upper_mark_eV": -1.8}}, "shares_within_0.3_eV_of_the_valence_band_top_percent": {"C 2p": 78, "O 2p": 14, "H 1s": 5, "Cl 3p": 2, "the rest": 1}, "shares_within_0.3_eV_of_the_conduction_band_bottom_percent": {"C 2p": 74, "O 2p": 16, "H 1s": 6, "Cl 3p": 1, "the rest": 3}, "shares_of_the_highest_filled_state_percent": {"C 2p": 79, "O 2p": 14, "H 1s": 4, "Cl 3p": 2, "the rest": 1}, "shares_of_the_lowest_empty_state_percent": {"C 2p": 74, "O 2p": 14, "H 1s": 8, "Cl 3p": 1, "the rest": 3}}, "structure": {"cell": {"a": 8.35, "b": 19.537, "c": 6.789, "beta": 123.1}, "sites": [["C", "4a", 0, 0.0045, 0], ["C", "4a", 0.0013, 0.0751, 0.0009], ["C", "4a", 0.0541, 0.1136, 0.5341], ["C", "4a", 0.1495, 0.1784, 0.6001], ["C", "4a", 0.1589, 0.0465, 0.5987], ["C", "4a", 0.1527, 0.4944, 0.2827], ["C", "4a", 0.1584, 0.4234, 0.286], ["C", "4a", 0.205, 0.3451, 0.8142], ["C", "4a", 0.3241, 0.4697, 0.8892], ["C", "4a", 0.331, 0.3871, 0.3935], ["C", "4a", 0.3313, 0.3106, 0.3939], ["C", "4a", 0.3602, 0.3967, 0.9113], ["H", "4a", 0.0178, 0.4784, 0.701], ["H", "4a", 0.0564, 0.2242, 0.5338], ["H", "4a", 0.0272, 0.3939, 0.2078], ["H", "4a", 0.104, 0.3531, 0.6251], ["H", "4a", 0.1234, 0.3513, 0.8959], ["H", "4a", 0.2431, 0.0417, 0.5198], ["H", "4a", 0.1855, 0.2909, 0.2933], ["H", "4a", 0.2611, 0.0414, 0.7889], ["H", "4a", 0.2591, 0.293, 0.8429], ["H", "4a", 0.4091, 0.2903, 0.3191], ["H", "4a", 0.4018, 0.2901, 0.5725], ["O", "4a", 0.3245, 0.1852, 0.7237], ["Cl", "4a", 0.2198, 0.118, 0.1399]], "relaxed_in": "r²SCAN+rVV10", "starting_structure": "a measured one from the Crystallography Open Database"}, "ground_state": {"method": "r²SCAN+rVV10", "program": "our DFT code", "energy_above_hull_meV_per_atom": 169, "magnetic_order": "none"}, "notes_on_the_results": {"notes": ["The remaining notes are on the crystal's structure and ground state.", "Its volume ends 8% smaller than in the measured structure from which it began. The calculation leaves out thermal and zero-point expansion."]}, "run_times": {"this_property": ["Our DFT code, r²SCAN+rVV10 single point with density of states (50 atoms, 4×4×4 k-mesh, 9×9×9 k-mesh for the density of states): 2.1 min on 16 vCPUs (AMD EPYC)."]}}